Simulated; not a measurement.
{"reaction": "[In(H₂O)₆]³⁺ + C₂H₂N₃⁻ ⇌ [In(C₂H₃N₃)(OH)(H₂O)₄]²⁺ + H₂O", "what": "Binding of C₂H₂N₃⁻, to give In(III) with 1 × 1,2,4-triazole, at a net charge of +2", "ligand": {"name": "1,2,4-triazole", "as_a_neutral_molecule": "C₂H₃N₃", "SMILES_without_its_movable_protons,_and_with_its_donors_numbered": "c1[n:3]c[n-:1][n:2]1"}, "about": "An equilibrium in water at 25 °C and infinite dilution, of the sort that decides what wet etches, cleans and polishes dissolve and keep in solution. A complex here has one central atom, and is given in its lowest form found, with whatever number of bound waters that has. Ions and ligands are crossed to fill series, so many of these species would really precipitate, polymerise or react further, or form too slowly to be seen, and none of that is considered.", "series": ["Binding of C₂H₂N₃⁻, to give M(III) with 1 × 1,2,4-triazole, at a net charge of +2", "Binding of L, with a charge of −1, to give In(III) with 1 × L, at a net charge of +2", "Binding of C₂H₂N₃⁻, to give In(III) with n × 1,2,4-triazole, at a net charge of +3 − n"], "method": {"solvent": "There are two models of the water, both inside a continuum. The fuller one gives each solute 12 explicit outer waters, beyond any that are bound to its centre. The other has no outer waters. The continuum has no hydrogen bonds, and hydrates small or highly charged ions too weakly, so without outer waters a reaction that neutralises charge is often too favourable by many powers of ten.", "structures": "The learned potential OrbMol-v2, with a cheap continuum and corrections from DFT, searched the number of bound waters, the donors, the protons' places, the shape and the conformation. The lowest forms were then relaxed in B3LYP-D4 by PySCF, in C-PCM water with SMD's radii, with def2-SVP on H to F, def2-TZVP on heavier atoms (less the main groups' f functions), and diffuse functions on N, chalcogens and halogens. They were ranked by their free energy in ωB97M-V, the main method, less 8 kJ/mol for each bound water, which is our estimate of its gain from outer waters. The lowest was given outer waters, as were any close second and any likely form with one or two more bound waters, which may last only among outer ones. The lowest of those was then taken, by that method and the potential's vibrations, or by DFT's own where those were in doubt. It's used in every method. The model with no outer waters uses the form from which that cluster was begun, which needn't be its own lowest. Except under its clusters, a species is described below as it is with no outer waters.", "outer_waters": "The learned potential searched about 250 arrangements of the outer waters on that form, and B3LYP-D4 relaxed the whole of the likeliest cluster in which the solute keeps its protons and ligands. Its vibrations are from one-sided differences of DFT's forces, less the potential's estimate of their anharmonic error. A solute X has the chemical potential of X(H₂O)₁₂, less that of (H₂O)₁₂ at a twelfth of the liquid's concentration. One minimum so stands for the liquid's many arrangements. Bound waters may come off as it relaxes, which leaves more than 12 outer ones, and those further ones are subtracted at water's own chemical potential. The solute's conformation isn't searched again among the waters, so it may keep an inner hydrogen bond that they would really open. A free ligand, or an ion with only water's ligands, usually has the mean of two or three independent searches. Any CCSD(T) value with outer waters is ωB97M-V's, plus what CCSD(T) changes in the reaction without them, in which each proton is for this counted as H₃O⁺ less H₂O. There is none if a species has another form among the waters.", "free_energies": "All methods share the terms for nuclear motion: a rigid rotor with B3LYP-D4's unscaled harmonic vibrations, from differences of its forces, with Grimme's free-rotor entropy for modes under about 100 cm⁻¹. Small imaginary wavenumbers, which waters' nearly free turns often give, count as real. The terms include the spin's multiplicity and the symmetry number, which for a complex and its clusters is that of its donors on the nearest ideal polyhedron, halved if it's chiral and its ligand isn't. A linear complex has the whole molecule's, if that is larger. Other forms, conformers and orbital degeneracy aren't counted. Solutes are at 1 mol/L, and water is the pure liquid.", "energies": "Final energies are single points by PySCF, in the def2-TZVPD basis with density fitting, in SMD's continuum of water at 25 °C, with SMD18's radii for Br and I and at least 2 Å for each metal. Elements past Kr have def2's scalar-relativistic core potentials, and there is no other relativity, no spin–orbit coupling and no counterpoise correction. The second continuum is C-PCM, with 1.2 times the van der Waals radii (1.32 Å for H, and at least 2.4 Å for metals) and no surface tensions. The values in a vacuum are on the same structures. There most ions with two or more negative charges don't bind their last electrons, which only the basis holds in. CCSD(T) is a composite estimate of its basis limit in a vacuum, with ωB97M-V's solvation energy added: Hartree–Fock in quadruple zeta, MP2's correlation extrapolated from triple and quadruple zeta (both by PySCF), and Psi4's DLPNO-CCSD(T) less its local MP2 in triple zeta, with its normal cut-offs, but for a tight one on pairs and looser ones on triples. The bases are jun-cc-pV(n+d)Z for H, B to F and Al to Cl, cc-pwCVnZ for the d block, and aug-cc-pwCVnZ less its highest diffuse shell for the heavier p block, with core potentials from Cu on. The d block's outer cores and the heavier p block's d shells are correlated, and other cores are frozen. On 14 small reactions of ours, the local approximation was 0.014 eV (0.6% of their mean size) from canonical CCSD(T) on average, and at most 0.04 eV (3%), and bound every complex a little too weakly.", "water": "With outer waters, a water molecule's chemical potential is the step from (H₂O)₁₂ to (H₂O)₁₃, by the means of about 16 searches of each. Without them, it's that of one molecule in the continuum, at 55.34 mol/L.", "properties": "Charges, spins and Wiberg's bond orders are of ωB97M-V's orbitals in SMD, in intrinsic atomic orbitals that are built on the free atoms' Hartree–Fock orbitals. The frontier levels are that calculation's too, where the lowest empty one is often a diffuse state, and the dipole is about the centre of mass.", "tests": "Of 464 species that were searched again with twice the starts, 13 came out over 14 kJ/mol lower with outer waters, which is 2.5 powers of ten in a constant, and 13 as much higher. The largest fall was 25 kJ/mol. Of 925 searches of outer waters on ions that had several, 1 ended over 25 kJ/mol above their middle one, or the lower of two. Such a stray is left out, but wouldn't be noticed in a complex with a ligand, which nearly always has only one. In 189 reactions with no outer waters, ωB97M-V/def2-QZVPPD was 2.9 kJ/mol from the main method on average (4.2% of their free energies' mean size). In 189 reactions with no outer waters, ωB97M-V by Psi4 was 0.9 kJ/mol from the main method on average (1.3% of their free energies' mean size).", "runs": "The runs below include those on rival forms, whose warnings needn't apply to the forms that are used."}, "results": [{"model": "with 12 outer waters", "equation": "[In(H₂O)₆]³⁺ + C₂H₂N₃⁻ ⇌ [In(C₂H₃N₃)(OH)(H₂O)₄]²⁺ + H₂O", "known_error": "Against 553 binding constants that were measured, or follow from measured constants, ωB97M-V's values with 12 outer waters were 2.5 powers of ten off on average (50% of their mean size), with a mean error of +1.8. The other methods' average misses were: PBE0-D3(BJ) 3.3, r²SCAN-D4 2.9, CCSD(T) 2.5 (on 131). Between like-charged cases that differ only in the ion or the ligand, the 2741 changes were off by 67% of their measured mean size, and 92% of the 1754 of a power of ten or more had the right sign. Within one oxidation state, the 2708 changes were off by 67% of their measured mean size, and 92% of the 1736 of a power of ten or more had the right sign. The check of ωB97M-V, whose marks were 2 powers of ten, 50% and 85%, was missed. For the 270 with a ligand that we class, like this one, as binding by one donor, the mean error was +0.3, with a standard deviation of 1.9. For the 51 with this case's charges, the mean error was +0.3, with a standard deviation of 2.1. For the 17 with this ion, the mean error was +0.4, with a standard deviation of 2.4. Too few have this ligand to give an error for those.", "scatter": "Independent searches of one solute's outer waters scatter by about 6 kJ/mol, which here is a standard deviation of about 1.4 in the value.", "log₁₀ K of binding": {"ωB97M-V": 8.0, "PBE0-D3(BJ)": 7.4, "r²SCAN-D4": 6.9, "CCSD(T)": 8.3}, "agreement": "The 4 methods agree in sign, and span 1.4, or 18% of ωB97M-V's value. They share the structures and the model of the water, whose errors aren't in that spread."}, {"model": "with no outer waters", "equation": "[In(H₂O)₆]³⁺ + C₂H₂N₃⁻ ⇌ [In(C₂H₃N₃)(OH)(H₂O)₄]²⁺ + H₂O", "known_error": "Against 553 binding constants that were measured, or follow from measured constants, ωB97M-V's values with no outer waters were 9.3 powers of ten off on average (185% of their mean size), with a mean error of +9.3. The other methods' average misses were: PBE0-D3(BJ) 10.0, r²SCAN-D4 10.1, LC-ωPBE-D3(BJ) 10.4, CCSD(T) 9.1 (on 188). Between like-charged cases that differ only in the ion or the ligand, the 2741 changes were off by 121% of their measured mean size, and 93% of the 1754 of a power of ten or more had the right sign. Within one oxidation state, the 2708 changes were off by 120% of their measured mean size, and 93% of the 1736 of a power of ten or more had the right sign. The check of ωB97M-V, whose marks were 2 powers of ten, 50% and 85%, was missed. For the 270 with a ligand that we class, like this one, as binding by one donor, the mean error was +6.9, with a standard deviation of 5.1. For the 51 with this case's charges, the mean error was +10.5, with a standard deviation of 5.4. For the 17 with this ion, the mean error was +11.2, with a standard deviation of 5.1. Too few have this ligand to give an error for those.", "log₁₀ K of binding": {"ωB97M-V": 16.5, "PBE0-D3(BJ)": 17.6, "r²SCAN-D4": 17.1, "LC-ωPBE-D3(BJ)": 18.3, "CCSD(T)": 16.7}, "agreement": "The 5 methods agree in sign, and span 1.8, or 11% of ωB97M-V's value. They share the structures and the model of the water, whose errors aren't in that spread.", "in_another_continuum": {"ωB97M-V in C-PCM": 26.2}}], "free_energy's_parts_kJ_per_mol": {"ωB97M-V energy in a vacuum": -1439.5, "ωB97M-V SMD solvation": 1328.8, "B3LYP-D4 nuclear motion, with spin and symmetry": 16.6, "total with no outer waters": -94.2, "ωB97M-V change to the model with outer waters": 48.2, "total with 12 outer waters": -45.9}, "species": [{"species": "[In(H₂O)₆]³⁺", "spin": "singlet", "coordination_number": 6, "shape": "octahedral", "bonds_to_the_centre": [{"donor": "H₂O", "B3LYP-D4_lengths_Å": [2.191, 2.192, 2.193, 2.193, 2.197, 2.199], "ωB97M-V_bond_orders": [0.33, 0.33, 0.33, 0.33, 0.33, 0.33]}], "ωB97M-V_charges_e": {"In": 1.79, "H₂O, on average": 0.2}, "most_positive_proton": {"on": "O", "ωB97M-V_charge_e": 0.451, "B3LYP-D4_bond_length_Å": 0.974}, "ωB97M-V_levels_eV": {"highest filled": -13.05, "lowest empty": -0.287}, "ωB97M-V_dipole_D": 6.04, "ωB97M-V_SMD_solvation_energy_kJ_per_mol": -1974.4, "CCSD_T1_diagnostic": 0.0109, "B3LYP-D4_zero_point_energy_kJ_per_mol": 389.9, "symmetry_number": 24, "searched": {"relaxations by the learned potential": 264, "constitutions ranked by DFT": 9, "forms that DFT began to relax": 6}, "other_forms": [{"form": "[In(H₂O)₇]³⁺", "spin": "singlet", "shape": "capped trigonal prismatic", "donors": {"H₂O": 7}, "free_energy_above_it_with_no_outer_waters_kJ_per_mol": {"ωB97M-V": 15.3, "PBE0-D3(BJ)": 21.7, "r²SCAN-D4": 11.4, "LC-ωPBE-D3(BJ)": 23.9}}, {"form": "[In(H₂O)₈]³⁺", "spin": "singlet", "shape": "square antiprismatic", "donors": {"H₂O": 8}, "free_energy_above_it_with_no_outer_waters_kJ_per_mol": {"ωB97M-V": 23.5, "PBE0-D3(BJ)": 35.5, "r²SCAN-D4": 18.6, "LC-ωPBE-D3(BJ)": 40.1}}], "forms_compared_with_outer_waters": {"about": "Each is from its own search, and as DFT left it. Their free energies are by ωB97M-V and the learned potential's vibrations, and are unsure by about 10 kJ/mol. ", "forms": [{"form": "[In(H₂O)₆]³⁺", "spin": "singlet", "shape": "octahedral", "donors": {"H₂O": 6}, "free_energy_kJ_per_mol": 0}, {"form": "[In(H₂O)₈]³⁺", "spin": "singlet", "shape": "dodecahedral", "donors": {"H₂O": 8}}]}, "its_clusters_with_outer_waters": [{"hydrogen_bonds_given_to_the_outer_waters": 12, "hydrogen_bonds_taken_from_them": 3, "ωB97M-V_charge_on_them_e": 0.91, "B3LYP-D4_bonds_to_the_centre_Å": {"H₂O": [2.196, 2.199, 2.2, 2.203, 2.204, 2.215]}, "ωB97M-V_chemical_potential_less_that_with_no_outer_waters_kJ_per_mol": -68.6}, {"hydrogen_bonds_given_to_the_outer_waters": 12, "hydrogen_bonds_taken_from_them": 2, "ωB97M-V_charge_on_them_e": 0.98, "B3LYP-D4_bonds_to_the_centre_Å": {"H₂O": [2.168, 2.185, 2.198, 2.198, 2.219, 2.233]}, "ωB97M-V_chemical_potential_less_that_with_no_outer_waters_kJ_per_mol": -74.7}]}, {"species": "C₂H₂N₃⁻", "spin": "singlet", "ωB97M-V_most_negative_donor's_charge_e": -0.59, "ωB97M-V_levels_eV": {"highest filled": -8.718, "lowest empty": 1.542}, "ωB97M-V_dipole_D": 2.23, "ωB97M-V_SMD_solvation_energy_kJ_per_mol": -270.0, "CCSD_T1_diagnostic": 0.0133, "B3LYP-D4_zero_point_energy_kJ_per_mol": 122.0, "symmetry_number": 2, "searched": {"relaxations by the learned potential": 132, "constitutions ranked by DFT": 1, "forms that DFT began to relax": 1}, "its_clusters_with_outer_waters": [{"hydrogen_bonds_given_to_the_outer_waters": 0, "hydrogen_bonds_taken_from_them": 5, "ωB97M-V_charge_on_them_e": -0.41, "ωB97M-V_chemical_potential_less_that_with_no_outer_waters_kJ_per_mol": -3.3}, {"hydrogen_bonds_given_to_the_outer_waters": 0, "hydrogen_bonds_taken_from_them": 5, "ωB97M-V_charge_on_them_e": -0.39, "ωB97M-V_chemical_potential_less_that_with_no_outer_waters_kJ_per_mol": -5.6}, {"hydrogen_bonds_given_to_the_outer_waters": 0, "hydrogen_bonds_taken_from_them": 5, "ωB97M-V_charge_on_them_e": -0.4, "ωB97M-V_chemical_potential_less_that_with_no_outer_waters_kJ_per_mol": -9.1}]}, {"species": "[In(C₂H₃N₃)(OH)(H₂O)₄]²⁺", "spin": "singlet", "coordination_number": 6, "shape": "octahedral", "opposite_each_other": ["H₂O and H₂O", "H₂O and OH", "H₂O and ring N (like atom 1) of C₂H₃N₃"], "bonds_to_the_centre": [{"donor": "ring N (like atom 1) of C₂H₃N₃", "B3LYP-D4_lengths_Å": [2.231], "ωB97M-V_bond_orders": [0.37]}, {"donor": "OH", "B3LYP-D4_lengths_Å": [2.048], "ωB97M-V_bond_orders": [0.61]}, {"donor": "H₂O", "B3LYP-D4_lengths_Å": [2.258, 2.258, 2.259, 2.262], "ωB97M-V_bond_orders": [0.28, 0.28, 0.28, 0.28]}], "ωB97M-V_charges_e": {"In": 1.63, "C₂H₃N₃": 0.33, "H₂O, on average": 0.16, "OH": -0.61}, "the_ligands'_movable_protons_are_on": {"ring N (like atom 3)": 1}, "most_positive_proton": {"on": "O", "ωB97M-V_charge_e": 0.442, "B3LYP-D4_bond_length_Å": 0.973}, "ωB97M-V_levels_eV": {"highest filled": -10.858, "lowest empty": 0.059}, "ωB97M-V_dipole_D": 7.4, "ωB97M-V_SMD_solvation_energy_kJ_per_mol": -884.8, "CCSD_T1_diagnostic": 0.0134, "B3LYP-D4_zero_point_energy_kJ_per_mol": 455.3, "symmetry_number": 1, "searched": {"relaxations by the learned potential": 528, "constitutions ranked by DFT": 62, "forms that DFT began to relax": 14}, "other_forms": [{"form": "[In(C₂H₃N₃)(OH)(H₂O)₅]²⁺", "spin": "singlet", "shape": "pentagonal bipyramidal", "donors": {"ring N (like atom 3) of C₂H₃N₃": 1, "OH": 1, "H₂O": 5}, "the_ligands'_movable_protons_are_on": {"ring N (like atom 1)": 1}, "free_energy_above_it_with_no_outer_waters_kJ_per_mol": {"ωB97M-V": 6.3, "PBE0-D3(BJ)": 12.8, "r²SCAN-D4": 5.7, "LC-ωPBE-D3(BJ)": 13.6}}], "B3LYP-D4_harmonic_wavenumbers_cm⁻¹": "47 57 65 78 94 98 106 112 115 125 130 154 157 159 163 205 222 283 306 330 347 371 461 469 476 528 595 622 629 633 637 699 705 805 838 887 912 980 995 1078 1122 1161 1230 1351 1442 1546 1572 1574 1576 1577 1584 3289 3294 3403 3569 3723 3727 3732 3775 3798 3801 3803 3806", "B3LYP-D4_atoms_Å": "In 0.000 0.000 0.000; C 1.674 -3.653 -1.450; N 1.278 -4.167 -0.252; C 0.699 -3.157 0.428; N 0.743 -2.078 -0.327; N 1.357 -2.384 -1.512; H 2.176 -4.229 -2.225; H 0.272 -3.231 1.427; O -1.872 -0.500 -1.162; O 0.855 0.229 -2.078; O -0.607 2.160 -0.248; O 2.042 0.692 0.685; O -0.760 -0.261 1.884; H 1.396 -5.129 0.071; H -1.924 -0.100 -2.048; H -2.699 -0.258 -0.712; H 1.245 -0.657 -2.286; H 1.581 0.872 -2.146; H -0.615 2.475 -1.169; H -0.043 2.787 0.239; H 2.491 1.315 0.087; H 2.042 1.118 1.560; H -1.237 0.535 2.163", "forms_compared_with_outer_waters": {"about": "Each is from its own search, and as DFT left it. Their free energies are by ωB97M-V and the learned potential's vibrations, and are unsure by about 10 kJ/mol. ", "forms": [{"form": "[In(C₂H₃N₃)(OH)(H₂O)₄]²⁺", "spin": "singlet", "shape": "octahedral", "donors": {"ring N (like atom 1) of C₂H₃N₃": 1, "H₂O": 4, "OH": 1}, "the_ligands'_movable_protons_are_on": {"ring N (like atom 3)": 1}, "free_energy_kJ_per_mol": 0}, {"form": "[In(C₂H₃N₃)(OH)(H₂O)₅]²⁺", "spin": "singlet", "shape": "pentagonal bipyramidal", "donors": {"ring N (like atom 3) of C₂H₃N₃": 1, "OH": 1, "H₂O": 5}, "the_ligands'_movable_protons_are_on": {"ring N (like atom 1)": 1}, "free_energy_kJ_per_mol": 3}]}, "its_clusters_with_outer_waters": [{"hydrogen_bonds_given_to_the_outer_waters": 9, "hydrogen_bonds_taken_from_them": 3, "ωB97M-V_charge_on_them_e": 0.49, "B3LYP-D4_bonds_to_the_centre_Å": {"ring N (like atom 1) of C₂H₃N₃": [2.235], "OH": [2.093], "H₂O": [2.215, 2.216, 2.25, 2.278]}, "ωB97M-V_chemical_potential_less_that_with_no_outer_waters_kJ_per_mol": -38.4}], "the_first_cluster's_B3LYP-D4_atoms_Å": "In 0.000 0.000 0.000; C 1.187 -4.047 -0.711; N 0.785 -4.267 0.569; C 0.351 -3.079 1.034; N 0.485 -2.180 0.076; N 1.014 -2.786 -1.032; H 1.592 -4.818 -1.364; H -0.035 -2.887 2.035; O -2.012 -0.439 -0.817; O 0.875 -0.272 -2.086; O -0.010 2.103 -0.696; O 2.075 0.473 0.729; O -0.754 0.290 1.931; H 0.810 -5.181 1.095; H -2.071 -0.189 -1.777; H -2.674 0.094 -0.297; H 1.110 -1.230 -2.118; H 1.733 0.233 -2.102; H -0.705 2.351 -1.362; H -0.086 2.780 0.029; H 2.592 0.854 -0.026; H 2.003 1.152 1.440; H -1.683 0.573 1.844; O -0.314 3.903 1.296; H 0.170 4.735 1.178; H 0.194 3.382 1.969; O 5.522 -0.016 -2.236; H 6.243 0.297 -1.666; H 5.842 0.139 -3.140; O 1.013 2.057 2.758; H 1.206 2.045 3.707; H 0.278 1.390 2.601; O -3.417 1.019 0.913; H -3.321 1.978 0.668; H -4.350 0.887 1.135; O -2.911 3.562 0.135; H -2.065 3.748 0.592; H -2.651 3.360 -0.788; O 3.134 1.144 -1.669; H 3.151 2.072 -1.951; H 4.022 0.767 -1.899; O -1.958 2.778 -2.443; H -1.697 3.452 -3.088; H -1.943 1.915 -2.927; O 0.841 -6.601 1.970; H 1.765 -6.918 2.129; H 0.390 -7.337 1.529; O -2.525 -1.079 -5.572; H -2.343 -2.032 -5.546; H -2.127 -0.779 -6.405; O -0.711 -1.631 3.814; H -0.708 -0.919 3.117; H 0.023 -1.402 4.404; O -1.624 0.267 -3.371; H -0.674 0.079 -3.232; H -1.909 -0.233 -4.175; O 3.422 -7.436 2.429; H 4.073 -6.902 1.946; H 3.674 -7.342 3.361"}], "run_times": ["a search by a learned potential (OrbMol-v2, with a cheap continuum), with single points by B3LYP-D4 in C-PCM water in PySCF, 4 runs (3 to 26 atoms): 18 to 438 s each on 8 vCPUs (AMD EPYC, Intel Xeon).", "relaxation of the likeliest forms by B3LYP-D4 in C-PCM water, in PySCF, 4 runs (19 to 26 atoms): 99 to 999 s each on 8 vCPUs (AMD EPYC, Intel Xeon).", "a search by a learned potential (OrbMol-v2, with a cheap continuum), with single points and forces by B3LYP-D4 in C-PCM water in PySCF, 3 runs (25 to 26 atoms): 411 to 937 s each on 8 vCPUs (AMD EPYC, Intel Xeon).", "relaxation of the likeliest forms by B3LYP-D4 in C-PCM water, in PySCF, 2 runs (3 to 7 atoms): 17 to 32 s each on 4 vCPUs (AMD EPYC).", "vibrations by B3LYP-D4 in C-PCM water, in PySCF, 2 runs (3 to 7 atoms): 5 to 80 s each on 4 vCPUs (AMD EPYC).", "def2-TZVPD single points in PySCF, in four functionals in SMD water, and in ωB97M-V also in C-PCM and a vacuum, 14 runs (3 to 26 atoms): 11 to 1,264 s each on 4 vCPUs (AMD EPYC, Intel Xeon).", "vibrations by B3LYP-D4 in C-PCM water, in PySCF, 5 runs (19 to 26 atoms): 238 to 885 s each on 16 vCPUs (AMD EPYC, Intel Xeon).", "a search of outer waters by a learned potential (OrbMol-v2, with a cheap continuum), 9 runs (43 to 62 atoms): 676 to 1,318 s each on 32 vCPUs (AMD EPYC, Intel Xeon).", "relaxation with outer waters by B3LYP-D4 in C-PCM water, in PySCF, 8 runs (43 to 61 atoms): 467 to 1,228 s each on 16 vCPUs (AMD EPYC, Intel Xeon).", "def2-TZVPD single points in PySCF, in three functionals in SMD water, 5 runs (43 to 55 atoms): 516 to 1,727 s each on 16 vCPUs (AMD EPYC).", "def2-TZVPD single points in PySCF, in three functionals in SMD water, 4 runs (59 to 62 atoms): 846 to 1,000 s each on 32 vCPUs (AMD EPYC, Intel Xeon).", "vibrations with outer waters by B3LYP-D4 in C-PCM water, in PySCF, 10 runs (43 to 59 atoms): 1,155 to 2,172 s each on 32 vCPUs (AMD EPYC, Intel Xeon).", "relaxation with outer waters by B3LYP-D4 in C-PCM water, in PySCF (62 atoms): 1,381 s on 32 vCPUs (Intel Xeon)."]}